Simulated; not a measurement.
{"formula": "Nb4P2S21", "space_group": "C2", "property": "electric field gradients and quadrupole couplings", "method": {"name": "r²SCAN+rVV10", "program": "dft", "known_error": "In our tests on 74 crystals, 83 quadrupole couplings of various elements lay typically 10% from the measured ones, and within 25% four times in five, though small ones can be far off."}, "notes": ["The gradients are for atoms at rest. Vzz is the tensor's principal value of largest size. A coupling is the size of eQVzz/h, for the isotope's tabulated quadrupole moment Q (Stone, IAEA, INDC(NDS)-0833, 2021). A site's number counts its element's sites in the structure's order.", "The remaining notes are on the crystal's structure and ground state.", "The gap in r²SCAN+rVV10 is typically 20 to 30% too narrow, by our tests."], "caution": "Some of these results are doubtful; see the notes after them.", "structure": {"cell": {"a": 26.099, "b": 7.507, "c": 13.047, "beta": 103.06}, "sites": [["Nb", "4c", 0.1427, 0, 0.1776], ["Nb", "4c", 0.1427, 0.878, 0.97], ["Nb", "4c", 0.1427, 0.0035, 0.4702], ["Nb", "4c", 0.1435, 0.88, 0.678], ["P", "4c", 0.1087, 0.3307, 0.3083], ["P", "4c", 0.1103, 0.549, 0.8081], ["S", "4c", 0.0015, 0.4396, 0.1541], ["S", "4c", 0.0547, 0.3355, 0.7755], ["S", "4c", 0.0528, 0.5428, 0.2837], ["S", "4c", 0.0719, 0.8138, 0.0689], ["S", "4c", 0.0719, 0.064, 0.5689], ["S", "4c", 0.0727, 0.0685, 0.014], ["S", "4c", 0.0721, 0.087, 0.2919], ["S", "4c", 0.0729, 0.7913, 0.7904], ["S", "4c", 0.0736, 0.8088, 0.5154], ["S", "4c", 0.1482, 0.5342, 0.96], ["S", "4c", 0.1499, 0.343, 0.1955], ["S", "4c", 0.1486, 0.3506, 0.4586], ["S", "4c", 0.1536, 0.5346, 0.6992], ["S", "4c", 0.1593, 0.1005, 0.8326], ["S", "4c", 0.1595, 0.7807, 0.3319], ["S", "4c", 0.2113, 0.8928, 0.8548], ["S", "4c", 0.2108, 0.9905, 0.3546], ["S", "4c", 0.2126, 0.0658, 0.083], ["S", "4c", 0.2123, 0.0757, 0.6281], ["S", "4c", 0.2125, 0.808, 0.1281], ["S", "4c", 0.2134, 0.818, 0.5829]], "relaxed_in": "r²SCAN+rVV10", "starting_structure": "a calculated one from the Materials Project"}, "values": {"sites": {"Nb1": {"Vzz_1e21_V_per_m2": -4.73, "asymmetry": 0.74, "Vzz_axis": "at 79° to its shortest bond (to S)", "isotope": "93Nb", "quadrupole_coupling_size_MHz": 36.6, "highest_NQR_line_MHz": 5.82}, "Nb2": {"Vzz_1e21_V_per_m2": -4.53, "asymmetry": 0.69, "Vzz_axis": "at 79° to its shortest bond (to S)", "isotope": "93Nb", "quadrupole_coupling_size_MHz": 35.1, "highest_NQR_line_MHz": 5.62}, "Nb3": {"Vzz_1e21_V_per_m2": -5.12, "asymmetry": 0.83, "Vzz_axis": "at 77° to its shortest bond (to S)", "isotope": "93Nb", "quadrupole_coupling_size_MHz": 39.6, "highest_NQR_line_MHz": 6.22}, "Nb4": {"Vzz_1e21_V_per_m2": -5.13, "asymmetry": 0.92, "Vzz_axis": "at 76° to its shortest bond (to S)", "isotope": "93Nb", "quadrupole_coupling_size_MHz": 39.7, "highest_NQR_line_MHz": 6.15}, "P1": {"Vzz_1e21_V_per_m2": 3.04, "asymmetry": 0.87}, "P2": {"Vzz_1e21_V_per_m2": 3.08, "asymmetry": 0.84}, "S1": {"Vzz_1e21_V_per_m2": -29.9, "asymmetry": 0.48, "isotope": "33S", "quadrupole_coupling_size_MHz": 50.2, "highest_NQR_line_MHz": 26.0}, "S2": {"Vzz_1e21_V_per_m2": -23.7, "asymmetry": 0.68, "isotope": "33S", "quadrupole_coupling_size_MHz": 39.8, "highest_NQR_line_MHz": 21.4}, "S3": {"Vzz_1e21_V_per_m2": -23.8, "asymmetry": 0.68, "isotope": "33S", "quadrupole_coupling_size_MHz": 39.9, "highest_NQR_line_MHz": 21.5}, "S4": {"Vzz_1e21_V_per_m2": 20.4, "asymmetry": 0.13, "isotope": "33S", "quadrupole_coupling_size_MHz": 34.3, "highest_NQR_line_MHz": 17.2}, "S5": {"Vzz_1e21_V_per_m2": 20.4, "asymmetry": 0.13, "isotope": "33S", "quadrupole_coupling_size_MHz": 34.3, "highest_NQR_line_MHz": 17.2}, "S6": {"Vzz_1e21_V_per_m2": 20.4, "asymmetry": 0.12, "isotope": "33S", "quadrupole_coupling_size_MHz": 34.3, "highest_NQR_line_MHz": 17.2}, "S7": {"Vzz_1e21_V_per_m2": 14.6, "asymmetry": 0.06, "isotope": "33S", "quadrupole_coupling_size_MHz": 24.5, "highest_NQR_line_MHz": 12.2}, "S8": {"Vzz_1e21_V_per_m2": 14.6, "asymmetry": 0.06, "isotope": "33S", "quadrupole_coupling_size_MHz": 24.5, "highest_NQR_line_MHz": 12.3}, "S9": {"Vzz_1e21_V_per_m2": 20.3, "asymmetry": 0.12, "isotope": "33S", "quadrupole_coupling_size_MHz": 34.1, "highest_NQR_line_MHz": 17.1}, "S10": {"Vzz_1e21_V_per_m2": 16.4, "asymmetry": 0.77, "isotope": "33S", "quadrupole_coupling_size_MHz": 27.5, "highest_NQR_line_MHz": 15.1}, "S11": {"Vzz_1e21_V_per_m2": 16.6, "asymmetry": 0.76, "isotope": "33S", "quadrupole_coupling_size_MHz": 27.8, "highest_NQR_line_MHz": 15.2}, "S12": {"Vzz_1e21_V_per_m2": 16.8, "asymmetry": 0.84, "isotope": "33S", "quadrupole_coupling_size_MHz": 28.2, "highest_NQR_line_MHz": 15.7}, "S13": {"Vzz_1e21_V_per_m2": 17.0, "asymmetry": 0.83, "isotope": "33S", "quadrupole_coupling_size_MHz": 28.5, "highest_NQR_line_MHz": 15.8}, "S14": {"Vzz_1e21_V_per_m2": 18.8, "asymmetry": 0.44, "isotope": "33S", "quadrupole_coupling_size_MHz": 31.5, "highest_NQR_line_MHz": 16.2}, "S15": {"Vzz_1e21_V_per_m2": 18.8, "asymmetry": 0.44, "isotope": "33S", "quadrupole_coupling_size_MHz": 31.5, "highest_NQR_line_MHz": 16.3}, "S16": {"Vzz_1e21_V_per_m2": 21.7, "asymmetry": 0.25, "isotope": "33S", "quadrupole_coupling_size_MHz": 36.4, "highest_NQR_line_MHz": 18.4}, "S17": {"Vzz_1e21_V_per_m2": 21.8, "asymmetry": 0.25, "isotope": "33S", "quadrupole_coupling_size_MHz": 36.5, "highest_NQR_line_MHz": 18.4}, "S18": {"Vzz_1e21_V_per_m2": 19.2, "asymmetry": 0.15, "isotope": "33S", "quadrupole_coupling_size_MHz": 32.2, "highest_NQR_line_MHz": 16.2}, "S19": {"Vzz_1e21_V_per_m2": 19.5, "asymmetry": 0.14, "isotope": "33S", "quadrupole_coupling_size_MHz": 32.7, "highest_NQR_line_MHz": 16.4}, "S20": {"Vzz_1e21_V_per_m2": 19.4, "asymmetry": 0.14, "isotope": "33S", "quadrupole_coupling_size_MHz": 32.5, "highest_NQR_line_MHz": 16.3}, "S21": {"Vzz_1e21_V_per_m2": 19.3, "asymmetry": 0.15, "isotope": "33S", "quadrupole_coupling_size_MHz": 32.4, "highest_NQR_line_MHz": 16.2}}}, "ground_state": {"method": "r²SCAN+rVV10", "program": "dft", "energy_above_hull_meV_per_atom": 0, "magnetic_order": "none"}, "notes_on_the_results": {"notes": ["By Löwdin's projections, Nb1's d orbitals hold 4.05 electrons, and dxy + dx²−y² − (dxz + dyz)/2 − dz² is −0.26, with z along the axis of Vzz; Nb3's d orbitals hold 4.04 electrons, and dxy + dx²−y² − (dxz + dyz)/2 − dz² is −0.27, with z along the axis of Vzz; Nb4's d orbitals hold 4.04 electrons, and dxy + dx²−y² − (dxz + dyz)/2 − dz² is −0.26, with z along the axis of Vzz. These counts move charge from anions to cations, so they compare only between sites with like neighbours, and to about 0.03 electron. A positive imbalance makes Vzz more positive, but uneven p orbitals, which aren't counted, often outweigh it.", "Where the asymmetry is near 1, Vzz's sign and axis say little."]}, "run_times": {"this_property": ["r²SCAN+rVV10 single point with electric field gradients (54 atoms, 36 k-points): 1.9 min on 16 vCPUs (Intel Xeon).", "r²SCAN+rVV10 single point (54 atoms, 36 k-points): 4.2 min on 16 vCPUs (Intel Xeon).", "Together these used 98 vCPU-minutes."]}}